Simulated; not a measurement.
{"series": "CH2CHCHCHO*, on the clean faces of conductors", "what_changes": "the face", "about": "These values are gathered from the members' own records, and the series may have further members that aren't given here. A pair of members is compared in the methods that have both. The methods disagree on it if two put it in opposite orders, each by more than any stated margin, and it's otherwise too close to tell if one is within that margin. Signs are counted likewise. A percentage is null where the mean size is within the margin. Agreement between methods doesn't show that they're right.", "quantities": [{"quantity": "the energy of 4 CH4(g) + H2O(g) → CH2CHCHCHO* + 6.5 H2(g), in eV", "methods_and_checks": ["Plane-wave PAW DFT. rev-vdW-DF2 made the structures and vibrations, from starts that learned potentials proposed, and r²SCAN+rVV10, optB88-vdW and RPBE are single points on those structures. optB88-vdW is close kin to rev-vdW-DF2, so their agreement shows little, and RPBE has no dispersion, so it binds large fragments too weakly. A star marks what is adsorbed. Each fragment is alone in its cell on a clean face, where a film that grows is crowded and rough. Energies are electronic, with no zero-point energy unless they say so. Against 9 binding energies of H, O and small molecules on Ru, Rh and Ir, derived from measurements, the mean absolute error was 0.33 eV (29% of the mean size) in rev-vdW-DF2, 0.49 (43%) in r²SCAN+rVV10, 0.33 (29%) in optB88-vdW and 0.29 (25%) in RPBE. In rev-vdW-DF2, all of them were too strong. RPBE's error is mostly that of NH₃ and two alkanes, which it binds too weakly or not at all. In rev-vdW-DF2, 7 differences between them of over 0.2 eV (0.61 on average) were 25% off, and 100% had the right sign. So rev-vdW-DF2 missed our pass mark (0.2 eV and 25%, with differences under 50% off and 85% right in sign). Trends between faces are barely tested. No measured case had a halogen, a precursor or a large ligand, or was on Mo or a compound."], "members": [{"member": "Ir(211)", "rev-vdW-DF2": 2.09, "r²SCAN+rVV10": 2.25, "optB88-vdW": 2.12, "RPBE": 3.73}, {"member": "Rh(111)", "rev-vdW-DF2": 3.22, "r²SCAN+rVV10": 3.43, "optB88-vdW": 3.19, "RPBE": 5.15}, {"member": "Rh(211)", "rev-vdW-DF2": 2.55, "r²SCAN+rVV10": 2.81, "optB88-vdW": 2.51, "RPBE": 4.2}, {"member": "Ru(0001)", "rev-vdW-DF2": 2.81, "r²SCAN+rVV10": 3.06, "optB88-vdW": 2.85, "RPBE": 4.79}], "agreement": {"margin": 0.05, "all methods but RPBE": {"on_each_member's_sign": {"agree": 4, "disagree": 0}, "on_each_pair's_order": {"agree": 6, "disagree": 0}}, "all methods": {"on_each_member's_sign": {"agree": 4, "disagree": 0}, "on_each_pair's_order": {"agree": 6, "disagree": 0}}, "r²SCAN+rVV10 against rev-vdW-DF2": {"on_each_member's_sign": {"agree": 4, "disagree": 0}, "on_each_pair's_order": {"agree": 6, "disagree": 0}, "mean_difference": 0.22, "mean_absolute_difference_as_percent_of_the_mean_size": 8.2, "mean_absolute_difference_in_changes_between_members_as_percent_of_their_mean_size": 9.3}, "optB88-vdW against rev-vdW-DF2": {"on_each_member's_sign": {"agree": 4, "disagree": 0}, "on_each_pair's_order": {"agree": 6, "disagree": 0}, "mean_difference": 0.0, "mean_absolute_difference_as_percent_of_the_mean_size": 1.3, "mean_absolute_difference_in_changes_between_members_as_percent_of_their_mean_size": 8.2}, "RPBE against rev-vdW-DF2": {"on_each_member's_sign": {"agree": 4, "disagree": 0}, "on_each_pair's_order": {"agree": 6, "disagree": 0}, "mean_difference": 1.8, "mean_absolute_difference_as_percent_of_the_mean_size": 67.5, "mean_absolute_difference_in_changes_between_members_as_percent_of_their_mean_size": 35.6}}}]}